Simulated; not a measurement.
{"formula": "YInCl4", "space_group": "C2/c", "property": "refractive index and optical absorption", "method": {"name": "r²SCAN+rVV10 by independent particles, moved to HSE06's gap, without excitons, local fields, phonons or spin–orbit coupling", "program": "dft", "known_error": "In our tests on 54 crystals with direct gaps over 1.2 eV, it missed the refractive index measured below the gap by 3% on average, while Abbe numbers were about a quarter too high, and absorption near the edge was often only half the measured."}, "notes": ["The onsets rest on HSE06's gap, which is too narrow in such halides, and leave out excitons, which lower a real edge and so take back part of that error. In our tests on five, that gap lay from 1.5 eV under the measured edge of absorption to 0.3 above it.", "The remaining notes are on the crystal's structure and ground state.", "The gap of a halide in r²SCAN+rVV10 is typically 25 to 35% too narrow, by our tests."], "values": {"refractive_index_at_long_wavelengths": 1.92, "electronic_permittivity": 3.69, "refractive_index_at_589_nm": 1.98, "refractive_index_at_589_nm_by_polarisation": {"nearly perpendicular to the ab plane": 1.96, "along b": 1.97, "at 8° from a": 2.01}, "birefringence_at_long_wavelengths": 0.046, "birefringence_at_589_nm": 0.052, "abbe_number": 21, "onset_of_direct_absorption_at_1_per_μm_eV": 4.22, "onset_above_band_gap_eV": 0.1, "onset_of_direct_absorption_at_10_per_μm_eV": 4.39, "direct_absorption_at_589_nm_per_μm": 0, "efficiency_of_an_ideal_solar_cell_0.5_μm_thick_by_direct_absorption_percent": 0.0}, "structure": {"cell": {"a": 15.948, "b": 6.421, "c": 7.082, "beta": 106.46}, "sites": [["Y", "4c", 0.25, 0.25, 0], ["In", "4e", 0, 0.2674, 0.25], ["Cl", "8f", 0.0962, 0.0941, 0.9604], ["Cl", "8f", 0.1906, 0.4141, 0.6417]], "relaxed_in": "r²SCAN+rVV10", "starting_structure": "a calculated one from the Alexandria database"}, "ground_state": {"method": "r²SCAN+rVV10", "program": "dft", "energy_above_hull_meV_per_atom": 25, "magnetic_order": "none"}, "notes_on_the_results": {"notes": ["Every transition is moved up by 0.59 eV, which makes the least direct gap 4.21 eV, as in HSE06. The band gap in HSE06 is 4.12 eV, and without phonons nothing is absorbed between the two.", "The transition across r²SCAN+rVV10's least direct gap, at Γ, is allowed: its Kane energy 2|p|²/m is 1.03 eV, as a mean over polarisations. That is summed over the 2 transitions within about 0.03 eV of the lowest.", "Some polarisation reaches 1 per μm at 4.21 eV, and at 4.32 eV all of them do, a spread of 0.11 eV. The first polarisation lies at 16° from c and the last along b, 90° apart.", "Up to 11 eV, the mean ε₂, smoothed by 0.1 eV, has a peak of 5.2 at 6.9 eV."]}, "run_times": {"this_property": ["HSE06 single point with band energies (12 atoms, 15 k-points, bands at 6 k-points): 7 s on 16 vCPUs (AMD EPYC).", "r²SCAN+rVV10 single point with independent-particle optics (12 atoms, 48 k-points, 124 bands, k·p interpolation between the k-points): 94 s on 4 vCPUs (Intel Xeon).", "r²SCAN+rVV10 single point with independent-particle optics (12 atoms, 48 k-points, 1 k-point for the optics, 41 empty bands): 39 s on 4 vCPUs (Intel Xeon).", "Together these used 11 vCPU-minutes."]}}